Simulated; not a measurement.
{"formula": "Ce2PaO6", "space_group": "Immm", "property": "magnetic ground state among collinear orders", "method": {"name": "r²SCAN", "program": "dft", "known_error": "On compounds of Ce, Yb and the actinides in our tests, it told rightly whether a magnet has a net moment or is an antiferromagnet in 29 of 41, and gave moments to 30 of 43 that have no magnetic order. Its competing phases and elements may have used any of our builds. Put on one zero, their energies agreed within 0.13 meV per atom in nine of ten, but about one magnetic run in fifty ended in another state."}, "notes": ["The moments are spins alone, and a site's is that within a sphere whose radius is about 0.4 of its atom's shortest bond.", "The values with spin–orbit coupling rest on a further run, with no atom moved and the spins started along c. All the others leave it out.", "The polarisation is averaged over about 0.1 eV.", "Few compounds of Pa have been made, so a missing competing phase is likelier than usual.", "r²SCAN leaves the 4f electron of trivalent Ce at the Fermi level, which can make an insulator a metal. A partly filled 4f shell has several states in r²SCAN, and a calculation can end in one that is up to 0.1 eV per atom above the lowest.", "Without a U, r²SCAN can turn an insulating oxide or halide with moments into a metal.", "r²SCAN can give a metal moments that are too large, or that the real one lacks, and can choose the wrong order.", "The moment on Ce is the spin alone, without the orbital moment, which opposes the spin and is usually larger."], "caution": "Some of these results are doubtful; see the notes after them.", "values": {"magnetic_order": "ferromagnetic", "kind_of_order_is_decided_in_this_method": false, "net_moment_μB_per_formula_unit": 1.0, "magnetisation_T": 0.095, "site_moments_μB": {"Ce": 0.5}, "spin_polarisation_at_fermi_level_percent": 100, "whole_band_gap_of_the_insulating_spin_eV": 3.36, "with_spin_orbit": {"sizes_of_spin_moments_μB": {"Ce": 0.47}, "net_spin_moment_μB_per_formula_unit": 0.96}, "without_it_on_the_same_k_points": {"sizes_of_spin_moments_μB": {"Ce": 0.5}, "net_spin_moment_μB_per_formula_unit": 1.0}, "list_of_orders": [{"order": "spins opposed in 1/7 of the Ce–Ce pairs at 3.87 Å and all at 5.46 Å", "energy_meV_per_magnetic_atom": -4.7}, {"order": "parallel spins", "energy_meV_per_magnetic_atom": 0}, {"order": "spins opposed in 4/7 of the Ce–Ce pairs at 3.87 Å and none at 5.46 Å", "energy_meV_per_magnetic_atom": 1.2}, {"order": "spins opposed in 5/7 of the Ce–Ce pairs at 3.87 Å and all at 5.46 Å", "energy_meV_per_magnetic_atom": 1.7}]}, "structure": {"cell": {"a": 3.888, "b": 5.48, "c": 11.498}, "sites": [["Ce", "4i", 0, 0, 0.3331], ["Pa", "2a", 0, 0, 0], ["O", "4h", 0, 0.2641, 0.5], ["O", "8l", 0, 0.243, 0.1598]], "relaxed_in": "r²SCAN", "starting_structure": "a calculated one from the Alexandria database"}, "ground_state": {"method": "r²SCAN", "program": "dft", "energy_above_hull_meV_per_atom": 0}, "notes_on_the_results": {"notes": ["By their coarse meshes of k-points, the list's energies can be several meV off.", "The magnetic order is undecided, since the lowest states are too close to rank with confidence. One of them has opposed spins and no net moment, and the values are for another.", "This is the lowest state found from 12 collinear starts. The list's distances and energies, per Ce, are from rougher runs with fewer k-points, on the structure relaxed from parallel spins. With the two compared states relaxed and with the full k-points, the best other state lies 0.7 meV per Ce higher. The list leaves out further states, from +2.1 up.", "It is a half-metal, with its gap in the minority spin.", "Spin–orbit coupling takes the ground state's density of states at the Fermi level from 0.52 to 0.77 per eV per atom. So large a change may come from a sharp peak, and is then unreliable."]}}